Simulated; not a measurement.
{"formula": "C4H6N7NaO2", "space_group": "P2_1/c", "property": "point defect", "of": {"defect": "Cl on O's site", "site": ["O", "4e", 0.1113, 0.9475, 0.1077]}, "method": {"name": "r²SCAN+rVV10 supercell at one k-point, searched from several starting structures in PBEsol, corrected for its size, and set against HSE06's band edges", "program": "VASP 6.6.1, with our DFT code for the band edges and the permittivity, and pydefect 0.10.1 for the correction"}, "notes": ["Charges from +1 to −3 were calculated, in a supercell of 160 atoms whose images lie 10.6 Å apart. There, at one mean-value k-point, away from Γ, VASP relaxed 18 defect structures with PBEsol, and then, with r²SCAN+rVV10, the best at each charge that the defect held. A relaxation stops, often at its first step in the second functional, once it is predicted to gain under 4 meV more in the first or 8 meV in the second, and that gain is counted. One that runs out of steps may have up to 50 meV left. The size correction (after Kumagai and Oba) uses a static permittivity of 3.9 to 5.0 by axis. Of two sites it is on the one that is lowest at a charge of +1, by 0.69 eV in PBEsol. Its other charges were started only there, and on another site its levels may differ.", "Only the nearest neighbours are listed, so longer bonds may be left out.", "The remaining notes are on the crystal's structure and ground state.", "The gap in r²SCAN+rVV10 is typically 20 to 30% too narrow, by our tests."], "caution": "Some of these results are doubtful; see the notes after them.", "structure": {"cell": {"a": 7.972, "b": 6.94, "c": 14.892, "beta": 114.51}, "sites": [["Na", "4e", 0.1019, 0.2459, 0.0211], ["C", "4e", 0.2726, 0.1119, 0.87], ["C", "4e", 0.3309, 0.6735, 0.9516], ["C", "4e", 0.3659, 0.0028, 0.7351], ["C", "4e", 0.4754, 0.7356, 0.5356], ["O", "4e", 0.1113, 0.9475, 0.1077], ["O", "4e", 0.3429, 0.1375, 0.6618], ["N", "4e", 0.074, 0.5557, 0.8543], ["N", "4e", 0.1619, 0.6301, 0.9447], ["N", "4e", 0.1846, 0.5544, 0.8092], ["N", "4e", 0.3512, 0.1991, 0.9567], ["N", "4e", 0.3477, 0.6283, 0.8686], ["N", "4e", 0.3915, 0.0951, 0.8283], ["N", "4e", 0.4458, 0.6742, 0.6121], ["H", "4e", 0.1357, 0.5369, 0.6776], ["H", "4e", 0.1328, 0.0606, 0.8349], ["H", "4e", 0.2283, 0.6045, 0.6104], ["H", "4e", 0.2429, 0.5859, 0.2145], ["H", "4e", 0.4584, 0.1389, 0.6507], ["H", "4e", 0.4874, 0.5866, 0.2509]], "relaxed_in": "r²SCAN+rVV10", "starting_structure": "a measured one from the Crystallography Open Database"}, "values": {"stable_charges": null, "transition_levels": null, "formation_energy_with_fermi_level_at_valence_band_top_eV": null, "formation_energy_with_fermi_level_in_mid_gap_eV": null}, "ground_state": {"method": "r²SCAN+rVV10", "program": "our DFT code", "energy_above_hull_meV_per_atom": 222, "magnetic_order": "none"}, "notes_on_the_results": {"notes": ["The band edges are HSE06's, by our DFT code, 5.0 eV apart. Aligned by the mean electrostatic potential, HSE06's valence-band top lies 0.41 eV below r²SCAN+rVV10's, and its conduction-band bottom 0.49 eV above r²SCAN+rVV10's, whose gap is 4.13 eV with the supercell's settings. Unless it is said below, a deep level stays put while those edges move, so its depth changes by that edge's shift.", "The defect's levels aren't settled, since at a charge of 0, −1, −2 and −3 a run didn't finish or didn't settle.", "The study goes on without counting those runs of the defect, so none of the numbers below is settled. That leaves no calculated state at a charge of 0, −2 and −3, though one there may be stable. It may lie far lower, so any formation energy below may be far too high, and any charge beyond those that were calculated is a guess. As the Fermi level rises through the gap, the defect's charge goes from +1 to −1. (+1/−1) isn't settled: at a charge of 0, the search for a trapped electron found only one that has at most a quarter of its orbital on any one atom, and whose depth this method can't give. Such a carrier can still be a small polaron that one atom shares with its neighbours. By r²SCAN or r²SCAN+rVV10, with the self-interaction taken out, most that we examined had over two thirds of their orbital on seven atoms. The charge of −1 may not be stable at all, since the state at a charge of 0 may lie lower. At a charge of −1 the electron has a wide orbital made of the band's own states, so that electron's energy is counted from the conduction-band bottom, and moves with it from r²SCAN to HSE06.", "At a charge of +1, it has 2 H at 1.86 to 1.89 Å, where O had 2 H at 0.98 Å, and 2 H atoms have moved 0.8 to 1.0 Å away from the defect's site. At a charge of −1, it has 2 H at 1.91 to 2.08 Å, where O had 2 H at 0.98 Å, and lies 0.3 Å off the site, and 2 H atoms have moved 0.9 to 1.1 Å away from the defect's site.", "Formation energy, not settled: 1.58 eV with the Fermi level in mid-gap (−0.93 eV at the valence-band top and 3.19 eV at the conduction-band bottom), with chemical potentials, counted from the elements at 0 K, of −1.97 eV for Cl and −2.30 eV for O, in equilibrium with elemental C, solid C₃H₆N₆, solid NaCON from our own calculations and solid NaCl from the Materials Project. By these energies the crystal can't form from H₂, N₂ and O₂ at 1000 K and 1 bar (−0.71 eV for H, −1.03 eV for N and −1.10 eV for O), so, of the growths that its competing phases allow, the one that needs the least of those gases is taken, whether or not it is the best. Where the energy is below zero, the defect would form until it had moved the Fermi level. These energies put the crystal 218 meV per atom above its competing phases of other formulas, so it is taken as level with them, which narrows the chemical potentials' range or fixes them.", "At a charge of 0, −1, −2 and −3 at least one starting structure didn't settle, or rearranged the whole cell, and is left out. At a charge of −1 the extra electrons spread widely from each of the search's usual starting structures that settled in PBEsol, whose conduction band lies too low. A DX centre isn't ruled out.", "These further numbers aren't settled. By r²SCAN+rVV10's own states, at +1 and −1, (+1/−1) lies 0.46 eV below the conduction-band bottom. A carrier in a wide orbital is counted from its band edge there, and moves with it from r²SCAN to HSE06. The energy of an electron in a wide orbital depends on the cell. At its one k-point, the perfect crystal's lowest empty level lies 0.00 eV above the conduction-band bottom. At a charge of 0 the search for a trapped electron found one that is bound by 2.20 eV, but only 24% of it lies on its leading atom. The distortion that traps the electron costs 0.75 eV, so that its light would peak at 2.08 eV."], "on_the_method": {"known_error": "Twenty donors' levels were 0.15 eV from measured ones on average, but the seven deeper than 0.1 eV were 0.4 off and the worst 1.4; formation energies were 0.5 eV off for Schottky and Frenkel pairs, nearly all in halides, and a like calculation of neutral oxygen vacancies was 0.8 eV off."}}, "run_times": {"this_property": ["Our DFT code, r²SCAN single point, 2 runs (80 atoms): 11 s (18 k-points) and 20 s (60 k-points) on 16 vCPUs (AMD EPYC).", "Our DFT code, r²SCAN single point with band energies, 7 runs (80 atoms): from 12 s (18 k-points, bands at 10 k-points) to 35 s (18 k-points, bands at 67 k-points) on 16 vCPUs (AMD EPYC), summing to 2.5 min.", "Our DFT code, HSE06 single point with band energies (80 atoms, 8 k-points, bands at 3 k-points): 3.2 min on 32 vCPUs (AMD EPYC).", "Our DFT code, r²SCAN DFPT Γ-point phonons, permittivity and Born charges with their ground state (80 atoms, 18 k-points, further k-points of its own for the field's response): 5.9 min on 16 vCPUs (AMD EPYC).", "pydefect, finite-size charge corrections, 27 runs: 3 to 14 s each on 4 vCPUs, summing to 2.1 min.", "Its runs, timed or not, include those on the perfect crystal, and any on an element, but not those behind its hull of competing phases."]}}